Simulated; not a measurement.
{"formula": "Sc4Ni2CuGa", "space_group": "R-3m", "property": "Bader charges", "method": {"name": "r²SCAN, with Bader's analysis of the density", "program": "our DFT code", "known_error": "In our tests on over 100 crystals, our DFT code's and VASP's mean charges of an element differed by 0.01 e in the median, and by about 0.3 e at most, in perchlorates, where our DFT code's match a calculation with all the electrons."}, "notes": ["A Bader charge is not an oxidation state: in a salt it's usually smaller, and in an alloy it also counts how the atoms share the space.", "Our own script averages the atoms' charges, and gives any maximum of the density on a bond between two like atoms of a non-metal or metalloid to those atoms.", "Electrons between the atoms, as in an electride, count as an atom's unless the density has a maximum there."], "structure": {"cell": {"a": 4.549, "c": 22.366}, "sites": [["Sc", "6c", 0, 0, 0.122], ["Sc", "6c", 0, 0, 0.3727], ["Ni", "6c", 0, 0, 0.2466], ["Cu", "3a", 0, 0, 0], ["Ga", "3b", 0, 0, 0.5]], "relaxed_in": "r²SCAN", "starting_structure": "a calculated one from the Alexandria database"}, "values": {"mean_charges_e": {"Sc": 1.48, "Ni": -1.55, "Cu": -1.42, "Ga": -1.39}, "mean_basin_volumes_Å3": {"Sc": 11.3, "Ni": 21.9, "Cu": 21.3, "Ga": 23.3}}, "ground_state": {"method": "r²SCAN", "program": "our DFT code", "energy_above_hull_meV_per_atom": 23, "magnetic_order": "none"}, "run_times": {"this_property": ["Our DFT code, r²SCAN single point with Bader charges (8 atoms, 864 k-points): 27 s on 4 vCPUs (AMD EPYC)."]}}